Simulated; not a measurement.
{"formula": "Y2CuScTe5", "space_group": "Cmc2_1", "property": "orbital make-up of the electronic states", "method": {"name": "r²SCAN+rVV10, with Löwdin's projections of the states", "program": "our DFT code", "known_error": "In our tests on 61 crystals, our DFT code and VASP agreed within 0.05 eV on a centre and 1 point on a share nine times in ten, but another choice of orbitals often changes a share by 10 to 60% of itself, and typically moves a centre by 0.1 eV, or by 0.3 for an early metal's d and 0.7 for a metal's p."}, "notes": ["Our DFT code projects the states on free atoms' orbitals, made orthogonal by Löwdin's method, and our own script averages over energy, so counts and shares are approximate.", "A shell's centre is the mean energy of the middle 80% of its filled states, over all its element's atoms, and its marks are the means around their 10% and 90% points. Its count includes its share of the bonds, so a formally empty shell has one too.", "Energies are from the valence-band top, and states are counted down to −12 eV, or −17 for Y 4d, Sc 3d, Te 5s and Te 5p. A shell may have gaps between its marks, so its centre is a mean and needn't be a level. Weight in a distant band can pull a mark far out, and the centre too.", "The shares of the highest filled and the lowest empty state are means over any states that are degenerate with them. Those within 0.3 eV can differ, since a flatter band nearby can outweigh that state.", "The rest of the states lies in shells that aren't named, such as most elements' outer s, or in no orbital, as between the atoms. Most metals' empty p shells aren't projected on, so their neighbours' counts and shares take in part of that weight.", "The d shells of Y and Sc are wide enough to take in part of the neighbours' states, so their weight in the filled states can be too high.", "These states are calculated without spin–orbit coupling, which would split Te 5p.", "The remaining notes are on the crystal's structure and ground state.", "r²SCAN+rVV10 puts Cu's and Ag's filled d levels too high, so such a compound's gap is typically 0.6 to 1.1 eV too narrow, and can close."], "caution": "The crystal's structure or ground state is in some doubt; see the notes after the results.", "structure": {"cell": {"a": 4.165, "b": 18.378, "c": 12.677}, "sites": [["Y", "4a", 0, 0.1104, 0], ["Y", "4a", 0, 0.1263, 0.3814], ["Cu", "4a", 0, 0.4269, 0.2269], ["Sc", "4a", 0, 0.1877, 0.6749], ["Te", "4a", 0, 0.0418, 0.6212], ["Te", "4a", 0, 0.2858, 0.0187], ["Te", "4a", 0, 0.3087, 0.3394], ["Te", "4a", 0, 0.3508, 0.6862], ["Te", "4a", 0, 0.4994, 0.8984]], "relaxed_in": "r²SCAN+rVV10", "starting_structure": "a calculated one from the Alexandria database"}, "values": {"filled_shells": {"Y 4d": {"electrons_per_atom": 1.9, "centre_eV": null, "lower_mark_eV": null, "upper_mark_eV": -1.3}, "Cu 3d": {"electrons_per_atom": 9.8, "centre_eV": -2.78, "lower_mark_eV": -4.0, "upper_mark_eV": -1.5}, "Sc 3d": {"electrons_per_atom": 1.8, "centre_eV": -2.69, "lower_mark_eV": null, "upper_mark_eV": -0.8}, "Te 5s": {"electrons_per_atom": 1.7, "centre_eV": -11.53, "lower_mark_eV": -12.3, "upper_mark_eV": -9.6}, "Te 5p": {"electrons_per_atom": 4.6, "centre_eV": -3.15, "lower_mark_eV": -5.1, "upper_mark_eV": -1.2}}, "shares_within_0.3_eV_of_the_valence_band_top_percent": {"Te 5p": 62, "Cu 3d": 16, "Sc 3d": 10, "Y 4d": 8, "the rest": 4}, "shares_within_0.3_eV_of_the_conduction_band_bottom_percent": {"Sc 3d": 44, "Y 4d": 29, "Te 5p": 15, "Cu 3d": 3, "Te 5s": 1, "the rest": 8}, "shares_of_the_highest_filled_state_percent": {"Te 5p": 68, "Cu 3d": 16, "Sc 3d": 11, "Y 4d": 3, "the rest": 2}, "shares_of_the_lowest_empty_state_percent": {"Sc 3d": 46, "Y 4d": 30, "Te 5p": 12, "Cu 3d": 2, "Te 5s": 1, "the rest": 8}}, "ground_state": {"method": "r²SCAN+rVV10", "program": "our DFT code", "energy_above_hull_meV_per_atom": 45, "magnetic_order": "none"}, "notes_on_the_results": {"notes": ["Part of Y 4d lies far down, among the s bands, which pull its lower mark down to −9.6 eV, and can pull its centre too, which comes out at −3.40 eV, so neither is given as a value.", "Part of Sc 3d lies far down, among the s bands, which pull its lower mark down to −7.4 eV, so that isn't given as a value.", "The remaining notes are on the crystal's structure and ground state.", "The ground state's band edges weren't searched for again with spin–orbit coupling, so its gap with that may be too wide."]}, "run_times": {"this_property": ["Our DFT code, r²SCAN+rVV10 single point with density of states (18 atoms, 147 k-points, 980-point k-mesh for the density of states): 3.8 min on 16 vCPUs (AMD EPYC)."]}}